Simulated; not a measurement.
{"series": "Ions by the loss of X from IrF3X, in the gas", "what_changes": "the ligand X", "about": "These values are gathered from the members' own records, and the series may have further members that aren't given here. A pair of members is compared in the methods that have both. The methods disagree on it if two put it in opposite orders, each by more than any stated margin, and it's otherwise too close to tell if one is within that margin. Signs are counted likewise. A percentage is null where the mean size is within the margin. Agreement between methods doesn't show that they're right.", "quantities": [{"quantity": "the threshold at 0 K of dissociative attachment, with the electron on what is lost, in eV", "methods_and_checks": ["A threshold is the least energy that an electron has to bring for the parts at rest, with no barrier or resonance calculated, and a negative one means that the step gives out energy. Single points in PySCF, in a triple-zeta basis with diffuse functions (quadruple zeta for CCSD(T)), on ωB97X-D3(BJ) structures, with a shared spin–orbit shift and, unless the value is vertical, zero-point energy. A member may never have been made. Each ion has the lowest form that any start reached. Other isomers weren't searched for, and may lie lower. Thresholds of attachment aren't checked against measurements."], "members": [{"member": "e⁻ + IrHF3 → IrF3 + H⁻ (X = H)", "ωB97M-V": 1.69, "PBE0-D3(BJ)": 1.86, "r²SCAN-D4": 1.87, "B2GP-PLYP-D3(BJ)": 1.94, "CCSD(T)": 1.77}, {"member": "e⁻ + IrMeF3 → IrF3 + CH3⁻ (X = Me)", "note": "The doublet of IrMeF3 lies too close to its quartet to be sure of its spin.", "ωB97M-V": 2.04, "PBE0-D3(BJ)": 2.27, "r²SCAN-D4": 2.44, "B2GP-PLYP-D3(BJ)": 2.18, "CCSD(T)": 2.06}, {"member": "e⁻ + IrF4 → IrF3 + F⁻ (X = F)", "ωB97M-V": 0.43, "PBE0-D3(BJ)": 0.64, "r²SCAN-D4": 1.0, "B2GP-PLYP-D3(BJ)": 0.45, "CCSD(T)": 0.46}, {"member": "e⁻ + IrF3Cl → IrF3 + Cl⁻ (X = Cl)", "ωB97M-V": -0.81, "PBE0-D3(BJ)": -0.51, "r²SCAN-D4": -0.22, "B2GP-PLYP-D3(BJ)": -0.62, "CCSD(T)": -0.69}, {"member": "e⁻ + IrF3(NH2) → IrF3 + NH2⁻ (X = NH2, amido)", "ωB97M-V": 2.37, "PBE0-D3(BJ)": 2.65, "r²SCAN-D4": 2.83, "B2GP-PLYP-D3(BJ)": 2.49, "CCSD(T)": 2.38}, {"member": "e⁻ + IrF3(OH) → IrF3 + OH⁻ (X = OH, hydroxo)", "ωB97M-V": 1.43, "PBE0-D3(BJ)": 1.69, "r²SCAN-D4": 1.96, "B2GP-PLYP-D3(BJ)": 1.51, "CCSD(T)": 1.44}], "agreement": {"margin": 0.05, "all methods": {"on_each_member's_sign": {"agree": 6, "disagree": 0}, "on_each_pair's_order": {"agree": 14, "disagree": 1}}, "PBE0-D3(BJ) against ωB97M-V": {"on_each_member's_sign": {"agree": 6, "disagree": 0}, "on_each_pair's_order": {"agree": 15, "disagree": 0}, "mean_difference": 0.242, "mean_absolute_difference_as_percent_of_the_mean_size": 16.5, "mean_absolute_difference_in_changes_between_members_as_percent_of_their_mean_size": 4.2}, "r²SCAN-D4 against ωB97M-V": {"on_each_member's_sign": {"agree": 6, "disagree": 0}, "on_each_pair's_order": {"agree": 14, "disagree": 1}, "mean_difference": 0.455, "mean_absolute_difference_as_percent_of_the_mean_size": 31.1, "mean_absolute_difference_in_changes_between_members_as_percent_of_their_mean_size": 12.5}, "B2GP-PLYP-D3(BJ) against ωB97M-V": {"on_each_member's_sign": {"agree": 6, "disagree": 0}, "on_each_pair's_order": {"agree": 15, "disagree": 0}, "mean_difference": 0.133, "mean_absolute_difference_as_percent_of_the_mean_size": 9.1, "mean_absolute_difference_in_changes_between_members_as_percent_of_their_mean_size": 7.1}, "CCSD(T) against ωB97M-V": {"on_each_member's_sign": {"agree": 6, "disagree": 0}, "on_each_pair's_order": {"agree": 15, "disagree": 0}, "mean_difference": 0.045, "mean_absolute_difference_as_percent_of_the_mean_size": 3.1, "mean_absolute_difference_in_changes_between_members_as_percent_of_their_mean_size": 3.7}}}, {"quantity": "the threshold at 0 K of dissociative ionisation, in eV", "methods_and_checks": ["A threshold is the least energy that an electron has to bring for the parts at rest, with no barrier or resonance calculated, and a negative one means that the step gives out energy. Single points in PySCF, in a triple-zeta basis with diffuse functions (quadruple zeta for CCSD(T)), on ωB97X-D3(BJ) structures, with a shared spin–orbit shift and, unless the value is vertical, zero-point energy. A member may never have been made. Each ion has the lowest form that any start reached. Other isomers weren't searched for, and may lie lower. The check that follows covers only the members that are marked as within it. On 16 measured thresholds of dissociative ionisation (of halomethanes, three hydrides and three carbonyls), ωB97M-V is off by a mean of 0.25 eV (2.1%), which passes the limit of 3% that was set beforehand, as do its trends."], "members": [{"member": "e⁻ + IrHF3 → IrF3⁺ + H + 2 e⁻ (X = H)", "note": "The methods disagree on the spin of IrF3⁺: the quartet is lower in PBE0-D3(BJ) and r²SCAN-D4, by up to 0.18 eV. The relaxed IrF3⁺ is taken as the doublet in every method. The spin–orbit shift, which is only rough for a transition metal's ions, is 0.36 eV for this value.", "ωB97M-V": 13.29, "PBE0-D3(BJ)": 13.18, "r²SCAN-D4": 13.18, "B2GP-PLYP-D3(BJ)": 13.19, "CCSD(T)": 13.32}, {"member": "e⁻ + IrMeF3 → IrF3⁺ + CH3 + 2 e⁻ (X = Me)", "note": "The methods disagree on the spin of IrF3⁺: the quartet is lower in PBE0-D3(BJ) and r²SCAN-D4, by up to 0.18 eV. The relaxed IrF3⁺ is taken as the doublet in every method. The spin–orbit shift, which is only rough for a transition metal's ions, is 0.40 eV for this value. Its own record has more doubts.", "ωB97M-V": 12.93, "PBE0-D3(BJ)": 12.94, "r²SCAN-D4": 12.94, "B2GP-PLYP-D3(BJ)": 12.87, "CCSD(T)": 12.94}, {"member": "e⁻ + IrF4 → IrF3⁺ + F + 2 e⁻ (X = F)", "note": "The methods disagree on the spin of IrF3⁺: the quartet is lower in PBE0-D3(BJ) and r²SCAN-D4, by up to 0.18 eV. The relaxed IrF3⁺ is taken as the doublet in every method. The spin–orbit shift, which is only rough for a transition metal's ions, is 0.40 eV for this value.", "ωB97M-V": 14.6, "PBE0-D3(BJ)": 14.6, "r²SCAN-D4": 14.92, "B2GP-PLYP-D3(BJ)": 14.54, "CCSD(T)": 14.63}, {"member": "e⁻ + IrF3Cl → IrF3⁺ + Cl + 2 e⁻ (X = Cl)", "note": "The methods disagree on the spin of IrF3⁺: the quartet is lower in PBE0-D3(BJ) and r²SCAN-D4, by up to 0.18 eV. The relaxed IrF3⁺ is taken as the doublet in every method. The spin–orbit shift, which is only rough for a transition metal's ions, is 0.45 eV for this value.", "ωB97M-V": 13.62, "PBE0-D3(BJ)": 13.75, "r²SCAN-D4": 13.98, "B2GP-PLYP-D3(BJ)": 13.63, "CCSD(T)": 13.66}, {"member": "e⁻ + IrF3(NH2) → IrF3⁺ + NH2 + 2 e⁻ (X = NH2, amido)", "note": "The methods disagree on the spin of IrF3⁺: the quartet is lower in PBE0-D3(BJ) and r²SCAN-D4, by up to 0.18 eV. The relaxed IrF3⁺ is taken as the doublet in every method. The spin–orbit shift, which is only rough for a transition metal's ions, is 0.36 eV for this value.", "ωB97M-V": 13.88, "PBE0-D3(BJ)": 13.93, "r²SCAN-D4": 13.99, "B2GP-PLYP-D3(BJ)": 13.88, "CCSD(T)": 13.93}, {"member": "e⁻ + IrF3(OH) → IrF3⁺ + OH + 2 e⁻ (X = OH, hydroxo)", "note": "The methods disagree on the spin of IrF3⁺: the quartet is lower in PBE0-D3(BJ) and r²SCAN-D4, by up to 0.18 eV. The relaxed IrF3⁺ is taken as the doublet in every method. The spin–orbit shift, which is only rough for a transition metal's ions, is 0.40 eV for this value.", "ωB97M-V": 13.97, "PBE0-D3(BJ)": 14.01, "r²SCAN-D4": 14.21, "B2GP-PLYP-D3(BJ)": 13.99, "CCSD(T)": 14.05}], "agreement": {"margin": 0.05, "all methods": {"on_each_member's_sign": {"agree": 6, "disagree": 0}, "on_each_pair's_order": {"agree": 14, "disagree": 0, "too_close_to_tell": 1}}, "PBE0-D3(BJ) against ωB97M-V": {"on_each_member's_sign": {"agree": 6, "disagree": 0}, "on_each_pair's_order": {"agree": 15, "disagree": 0}, "mean_difference": 0.02, "mean_absolute_difference_as_percent_of_the_mean_size": 0.4, "mean_absolute_difference_in_changes_between_members_as_percent_of_their_mean_size": 13.0}, "r²SCAN-D4 against ωB97M-V": {"on_each_member's_sign": {"agree": 6, "disagree": 0}, "on_each_pair's_order": {"agree": 14, "disagree": 0, "too_close_to_tell": 1}, "mean_difference": 0.155, "mean_absolute_difference_as_percent_of_the_mean_size": 1.4, "mean_absolute_difference_in_changes_between_members_as_percent_of_their_mean_size": 32.0}, "B2GP-PLYP-D3(BJ) against ωB97M-V": {"on_each_member's_sign": {"agree": 6, "disagree": 0}, "on_each_pair's_order": {"agree": 15, "disagree": 0}, "mean_difference": -0.0317, "mean_absolute_difference_as_percent_of_the_mean_size": 0.3, "mean_absolute_difference_in_changes_between_members_as_percent_of_their_mean_size": 8.2}, "CCSD(T) against ωB97M-V": {"on_each_member's_sign": {"agree": 6, "disagree": 0}, "on_each_pair's_order": {"agree": 15, "disagree": 0}, "mean_difference": 0.04, "mean_absolute_difference_as_percent_of_the_mean_size": 0.3, "mean_absolute_difference_in_changes_between_members_as_percent_of_their_mean_size": 3.9}}}, {"quantity": "the threshold at 0 K of dissociative attachment, with the electron on what remains, in eV", "methods_and_checks": ["A threshold is the least energy that an electron has to bring for the parts at rest, with no barrier or resonance calculated, and a negative one means that the step gives out energy. Single points in PySCF, in a triple-zeta basis with diffuse functions (quadruple zeta for CCSD(T)), on ωB97X-D3(BJ) structures, with a shared spin–orbit shift and, unless the value is vertical, zero-point energy. A member may never have been made. Each ion has the lowest form that any start reached. Other isomers weren't searched for, and may lie lower. Thresholds of attachment aren't checked against measurements."], "members": [{"member": "e⁻ + IrHF3 → IrF3⁻ + H (X = H)", "note": "The doublet of IrF3⁻ lies too close to its quartet to be sure of its spin.", "ωB97M-V": -0.49, "PBE0-D3(BJ)": -0.39, "r²SCAN-D4": -0.23, "B2GP-PLYP-D3(BJ)": -0.5, "CCSD(T)": -0.52}, {"member": "e⁻ + IrMeF3 → IrF3⁻ + CH3 (X = Me)", "note": "The doublet of IrMeF3 lies too close to its quartet to be sure of its spin. The doublet of IrF3⁻ lies too close to its quartet to be sure of its spin.", "ωB97M-V": -0.85, "PBE0-D3(BJ)": -0.63, "r²SCAN-D4": -0.47, "B2GP-PLYP-D3(BJ)": -0.82, "CCSD(T)": -0.9}, {"member": "e⁻ + IrF4 → IrF3⁻ + F (X = F)", "note": "The doublet of IrF3⁻ lies too close to its quartet to be sure of its spin.", "ωB97M-V": 0.82, "PBE0-D3(BJ)": 1.03, "r²SCAN-D4": 1.51, "B2GP-PLYP-D3(BJ)": 0.85, "CCSD(T)": 0.79}, {"member": "e⁻ + IrF3Cl → IrF3⁻ + Cl (X = Cl)", "note": "The doublet of IrF3⁻ lies too close to its quartet to be sure of its spin.", "ωB97M-V": -0.17, "PBE0-D3(BJ)": 0.18, "r²SCAN-D4": 0.58, "B2GP-PLYP-D3(BJ)": -0.06, "CCSD(T)": -0.18}, {"member": "e⁻ + IrF3(NH2) → IrF3⁻ + NH2 (X = NH2, amido)", "note": "The doublet of IrF3⁻ lies too close to its quartet to be sure of its spin.", "ωB97M-V": 0.09, "PBE0-D3(BJ)": 0.36, "r²SCAN-D4": 0.59, "B2GP-PLYP-D3(BJ)": 0.19, "CCSD(T)": 0.09}, {"member": "e⁻ + IrF3(OH) → IrF3⁻ + OH (X = OH, hydroxo)", "note": "The doublet of IrF3⁻ lies too close to its quartet to be sure of its spin.", "ωB97M-V": 0.19, "PBE0-D3(BJ)": 0.44, "r²SCAN-D4": 0.81, "B2GP-PLYP-D3(BJ)": 0.3, "CCSD(T)": 0.21}], "agreement": {"margin": 0.05, "all methods": {"on_each_member's_sign": {"agree": 5, "disagree": 1}, "on_each_pair's_order": {"agree": 14, "disagree": 0, "too_close_to_tell": 1}}, "PBE0-D3(BJ) against ωB97M-V": {"on_each_member's_sign": {"agree": 5, "disagree": 1}, "on_each_pair's_order": {"agree": 15, "disagree": 0}, "mean_difference": 0.233, "mean_absolute_difference_as_percent_of_the_mean_size": 53.6, "mean_absolute_difference_in_changes_between_members_as_percent_of_their_mean_size": 13.7}, "r²SCAN-D4 against ωB97M-V": {"on_each_member's_sign": {"agree": 5, "disagree": 1}, "on_each_pair's_order": {"agree": 14, "disagree": 0, "too_close_to_tell": 1}, "mean_difference": 0.533, "mean_absolute_difference_as_percent_of_the_mean_size": 122.6, "mean_absolute_difference_in_changes_between_members_as_percent_of_their_mean_size": 32.9}, "B2GP-PLYP-D3(BJ) against ωB97M-V": {"on_each_member's_sign": {"agree": 6, "disagree": 0}, "on_each_pair's_order": {"agree": 15, "disagree": 0}, "mean_difference": 0.0617, "mean_absolute_difference_as_percent_of_the_mean_size": 14.9, "mean_absolute_difference_in_changes_between_members_as_percent_of_their_mean_size": 8.5}, "CCSD(T) against ωB97M-V": {"on_each_member's_sign": {"agree": 6, "disagree": 0}, "on_each_pair's_order": {"agree": 15, "disagree": 0}, "mean_difference": -0.0167, "mean_absolute_difference_as_percent_of_the_mean_size": 5.4, "mean_absolute_difference_in_changes_between_members_as_percent_of_their_mean_size": 4.3}}}]}